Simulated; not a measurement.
{"formula": "Al6C3N2", "space_group": "R-3m", "property": "lattice thermal conductivity", "of": {"temperature_K": 300}, "method": {"name": "the phonons' Boltzmann equation with three-phonon, four-phonon and isotope scattering but none by electrons, and wave-like tunnelling between branches, on forces from r²SCAN", "program": "The DFT code, phono3py 4.13 and FourPhonon 1.3, with our own scripts for the force constants", "known_error": "In our test of r²SCAN near 300 K on 44 crystals that are bonded in three dimensions, it lay typically 13% above single crystals' measured values and 50% above polycrystals', and one in ten was off by a factor of 2. None of those was a metal or a magnet, or held hydrogen."}, "notes": ["The crystal is taken as perfectly ordered, and any mixing of its elements on one kind of site, as in a solid solution, would usually lower the conductivity, and greatly if their masses differ widely.", "The conductivity is a mean over directions, for the perfect lattice as it is at 0 K, whether or not that survives to this temperature.", "The force constants were fitted to the forces in 92 randomly displaced supercells, without the long-range forces of Born charges, which need a gap.", "In r²SCAN the crystal has no gap, or one of under 0.1 eV. Heat that electrons carry, which is most of a good metal's, is left out, and so is their scattering of phonons. In our test, InAs, InSb and black phosphorus, whose calculated gaps are under 0.1 eV, came within 13% of their measured conductivities. Cu, TiC and θ-TaN came within 15% of the lattice's part in published calculations that have that scattering, but W was 4 times as high. Al was about 2 to 3.5 times as high as published even without it. TiN, HfN, TaC and NbC, which were checked for their high values, were 4 to 9 times as high as published lattice parts.", "The strongest bonds set the cubic forces' share, which says little of a loosely held atom.", "The carriers' medians are weighted by the heat that each mode carries, and that of the free path needn't be the product of the other two. These medians follow whichever modes still carry the heat, so more scattering can raise them.", "Branches are counted from the lowest at each wavevector.", "The phonons' mesh has 867 wavevectors, and a listed mode's share of the heat is that of all its equivalent wavevectors together. The modes nearest Γ also stand for the longer waves that the mesh misses, so their shares, and those of the lowest frequencies, depend on the mesh.", "Tunnelling between branches is in the conductivity, and is left out of the shares of the heat and of the medians. Tunnelling isn't calculated again for any figure in grains, with one isotope or without four-phonon scattering.", "The grains' walls are taken to scatter every phonon.", "The heat capacity and the diffusivity too are the vibrations' alone.", "The supercells' electrons are smeared by 0.2 eV, which weakens any anomaly that comes from the Fermi surface.", "Wavevectors q are in the reciprocal axes of the conventional cell."], "caution": "The crystal's structure or ground state is in some doubt; see the notes after the results.", "values": {"conductivity_W_per_m_K": 39, "conductivity_by_axis_W_per_m_K": {"a": 45, "b": 45, "c": 27}, "isotopically_pure_conductivity_W_per_m_K": 39, "conductivity_in_100_nm_grains_W_per_m_K": 22, "lattice_thermal_diffusivity_mm2_per_s": 16, "isochoric_heat_capacity_MJ_per_m3_K": 2.4, "heat_carriers": {"median_free_path_nm": 47, "median_speed_km_per_s": 5.2, "median_lifetime_ps": 9.5, "percent_of_heat_capacity_that_carries_half_the_heat": 2.6}, "frequency_below_which_heat_is_carried_cm-1": {"50%": 161, "90%": 357}, "percent_of_heat_by_frequency_cm-1": {"0 to 50": 11, "50 to 100": 20, "100 to 150": 18, "150 to 200": 13, "200 to 250": 14, "250 to 300": 7, "300 to 350": 7, "350 to 400": 6, "over 400": 5}, "percent_of_heat_by_branch": {"1": 22, "2": 18, "3": 11, "4": 8, "5": 9, "6": 3, "7 to 33": 30}, "modes_that_carry_the_most_heat": [{"branch": 1, "at": "q = (1/17, 0, 0)", "equivalent_wavevectors": 6, "frequency_cm-1": 41, "speed_km_per_s": 6.0, "lifetime_ps": 130, "percent_of_heat": 4.4}, {"branch": 3, "at": "q = (1/17, 0, 0)", "equivalent_wavevectors": 6, "frequency_cm-1": 73, "speed_km_per_s": 10, "lifetime_ps": 39, "percent_of_heat": 3.9}, {"branch": 2, "at": "q = (1/17, 0, 0)", "equivalent_wavevectors": 6, "frequency_cm-1": 42, "speed_km_per_s": 5.9, "lifetime_ps": 82, "percent_of_heat": 2.8}, {"branch": 4, "at": "q = (1/17, 0, 1)", "equivalent_wavevectors": 6, "frequency_cm-1": 111, "speed_km_per_s": 8.4, "lifetime_ps": 35, "percent_of_heat": 2.4}, {"branch": 5, "at": "q = (0, 0, 1)", "equivalent_wavevectors": 2, "frequency_cm-1": 95, "speed_km_per_s": 11, "lifetime_ps": 40, "percent_of_heat": 2.3}, {"branch": 1, "at": "q = (1/17, 0, 1)", "equivalent_wavevectors": 6, "frequency_cm-1": 64, "speed_km_per_s": 5.7, "lifetime_ps": 63, "percent_of_heat": 2.0}, {"branch": 1, "at": "q = (0, 0, 1)", "equivalent_wavevectors": 2, "frequency_cm-1": 48, "speed_km_per_s": 5.6, "lifetime_ps": 120, "percent_of_heat": 1.7}, {"branch": 2, "at": "q = (0, 0, 1)", "equivalent_wavevectors": 2, "frequency_cm-1": 48, "speed_km_per_s": 5.6, "lifetime_ps": 120, "percent_of_heat": 1.7}], "heat_capacity_weighted_anharmonic_linewidth_percent_of_frequency": 0.74, "cubic_forces_at_classical_thermal_displacements_percent_of_harmonic": 13, "four_phonon_percent_of_heat_carrying_phonons_scattering": 3, "tunnelling_percent_of_conductivity": 1}, "structure": {"cell": {"a": 3.257, "c": 40.257}, "sites": [["Al", "6c", 0, 0, 0.0873], ["Al", "6c", 0, 0, 0.1893], ["Al", "6c", 0, 0, 0.3087], ["C", "3a", 0, 0, 0], ["C", "6c", 0, 0, 0.1349], ["N", "6c", 0, 0, 0.2636]], "relaxed_in": "r²SCAN", "starting_structure": "a measured one from the Crystallography Open Database"}, "ground_state": {"method": "r²SCAN", "program": "dft", "energy_above_hull_meV_per_atom": 101, "magnetic_order": "none"}, "notes_on_the_results": {"notes": ["The conductivity would be 4% higher without four-phonon scattering, and 4% lower in the relaxation-time approximation.", "Our own correction for the longest sound waves, which phono3py's mesh samples poorly, gives 11% of the conductivity.", "A separate calculation of its harmonic spectrum, by frozen waves, found no imaginary mode at its own wavevectors.", "The remaining notes are on the crystal's structure and ground state.", "The ground state's bands, in r²SCAN, touch or overlap only slightly, and that functional can close a real gap."]}, "run_times": {"this_property": ["Drawing of randomly displaced supercells: 1 s on 4 vCPUs (AMD EPYC).", "r²SCAN single point, 96 runs: from 6 s (33 atoms, 50 k-points) to 26 s (55 atoms, 72 k-points) on 16 vCPUs (AMD EPYC), summing to 18 min.", "phono3py and FourPhonon, phonon Boltzmann transport with three-phonon scattering and randomly sampled four-phonon processes, after a fit of force constants to given forces (11 atoms, 867 three-phonon q-points): 3.0 min on 16 vCPUs (AMD EPYC).", "Together these used 5.6 vCPU-hours."]}}